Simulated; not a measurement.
{"formula": "BiAl(BO3)2", "space_group": "C2", "property": "surface energy and band edges", "of": {"face": "(1 0 -1)", "termination": "O, with O at 0.72 Å and O at 0.83 Å beneath it as cut"}, "method": {"name": "r²SCAN on a slab, with HSE06 for the band edges that are marked so", "program": "dft", "known_error": "In our tests on ten faces, ionisation energies were on average 0.4 eV off in HSE06 and 0.8 in r²SCAN, and up to 1.1 and 1.7 too low (MgO), and seven faces' affinities 0.3 and 0.4 eV off on average, and up to 0.9 and 1.2; the surface energy is untested."}, "notes": ["The cut parts groups that share a corner in the crystal, and leaves the bridging O on only one of them. Such a face may bond again in a way that wasn't found, and lie much lower.", "The band edges are the crystal's own, and leave out the face's states in the gap.", "The cut parts a slightly buckled plane of atoms, and a face that ends in the whole plane can have very different values.", "The slab is bare and stoichiometric. A learned potential (PET-OMat) chose its cut and starting positions, from which r²SCAN relaxed it, with its middle held. A reconstruction may have been missed.", "The remaining notes are on the crystal's structure and ground state.", "With spin–orbit coupling a gap in r²SCAN is usually too narrow, so it needn't be nearer the real one than the gap without."], "caution": "Some of these results are doubtful; see the notes after them.", "structure": {"cell": {"a": 7.521, "b": 5.416, "c": 6.883, "beta": 105.89}, "sites": [["Bi", "2a", 0, 0, 0], ["Al", "2b", 0, 0.7325, 0.5], ["B", "4c", 0.2474, 0.5785, 0.2807], ["O", "4c", 0.1011, 0.9245, 0.7102], ["O", "4c", 0.1571, 0.5525, 0.4228], ["O", "4c", 0.2059, 0.7332, 0.1169]], "relaxed_in": "r²SCAN", "starting_structure": "a calculated one, made by putting other elements into a structure from the Materials Project or the Crystallography Open Database and relaxing it with the learned potential PET-OMat", "slab": {"atoms": 70, "thickness_A": 20.0, "surface_cell": {"a": 5.42, "b": 8.69, "gamma": 90.0}}}, "values": {"surface_energy_J_per_m2": 0.95, "ionisation_energy_eV": 8.57, "electron_affinity_eV": 3.93, "ionisation_energy_hse06_eV": 9.24, "electron_affinity_hse06_eV": 3.69, "gap_at_face_eV": 3.95, "filled_surface_states_above_valence_top_eV": 0.69, "tensile_surface_stress_averaged_over_directions_N_per_m": -0.5, "outer_atoms_move_out_from_slab_middle_A": {"O": -0.39}}, "ground_state": {"method": "r²SCAN", "program": "dft", "energy_above_hull_meV_per_atom": 26, "magnetic_order": "none"}, "notes_on_the_results": {"notes": ["Relaxing forms new B–O bonds of 1.34 Å in place of severed ones.", "It moves O atoms by up to 2.1 Å, so the values are of a face that has rearranged, and may no longer end as it was cut.", "The surface stress isn't converged with thickness: a thinner slab gives -0.1 N/m.", "The cut breaks 4.2 Bi–O (2.36 Å) and 4.2 B–O (1.34 Å) bonds per nm², besides 4.2 Bi–O (2.85 Å) contacts, for the two new faces together.", "The values leave out spin–orbit coupling, which takes the crystal's gap from 4.64 to 4.28 eV, and can move both band edges.", "Another cut of this face gives 0.95 J/m².", "The remaining notes are on the crystal's structure and ground state.", "Without spin–orbit coupling, a wide gap in r²SCAN of an oxide of Bi is typically within about 10% of the measured edge of absorption."]}, "run_times": {"this_property": ["The learned potential PET-OMat, first guess at the structure, which DFT may not use (10 atoms): 13 s on 4 vCPUs (Intel Xeon).", "The learned potential PET-OMat, screening and relaxations of candidate slabs, 5 runs (at most 128 atoms): from 2.3 min (1 face) to 7.7 min (12 faces) on 16 vCPUs, summing to 20 min.", "r²SCAN single point, 10 runs: from 11 s (60 atoms, 6 k-points, cell with vacuum) to 2.2 min (50 atoms, 96 k-points, cell with vacuum) on 16 vCPUs, summing to 6.4 min.", "r²SCAN single point, 4 runs: from 7 s (10 atoms, 90 k-points) to 57 s (60 atoms, 12 k-points, cell with vacuum) on 4 vCPUs, summing to 1.8 min.", "r²SCAN single point, 5 runs: from 7 s (10 atoms, 120 k-points) to 79 s (50 atoms, 12 k-points, cell with vacuum) on 4 vCPUs, summing to 2.0 min.", "r²SCAN relaxation in a fixed cell, 5 runs (cell with vacuum): from 23 s (50 atoms, 6 k-points, 8 steps) to 68 s (70 atoms, 6 k-points, 8 steps) on 16 vCPUs, summing to 3.2 min.", "r²SCAN single point with band energies, 3 runs (12 k-points, bands at 22 k-points, cell with vacuum): from 37 s to 2.0 min (both of those: 70 atoms) on 16 vCPUs, summing to 3.6 min.", "r²SCAN single point with band energies, 2 runs (10 atoms, 48 k-points, bands at 1 k-point): 4 s each on 4 vCPUs (AMD EPYC).", "HSE06 single point with band energies (10 atoms, 48 k-points, bands at 3 k-points): 8 s on 16 vCPUs (AMD EPYC).", "HSE06 single point, 3 runs (6 k-points, cell with vacuum): from 48 s (60 atoms) to 59 s (50 atoms) on 16 vCPUs (AMD EPYC), summing to 2.8 min.", "r²SCAN relaxation in a fixed cell (50 atoms, 6 k-points, cell with vacuum, 8 steps): 2.6 min on 4 vCPUs (Intel Xeon Platinum 8488C).", "Together these used 10 vCPU-hours.", "These runs were for 6 cuts of its faces together."]}}